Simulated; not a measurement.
{"formula": "Ag2CdSnS4", "space_group": "Pc", "property": "point defect", "of": {"defect": "Cr on Sn's site"}, "method": {"name": "HSE06 supercell at one k-point, with the atoms held where r²SCAN+rVV10 left them after a search in PBEsol, and corrected for its size", "program": "VASP 6.6.1, with our DFT code for the band gap and the permittivities, and pydefect 0.10.1 for the correction", "known_error": "Twelve levels of V to Ni in five semiconductors, none an oxide or halide, lay 0.2 eV too near the valence band on average and up to 0.75."}, "notes": ["Charges from +2 to −2 were calculated, in a supercell of 48 atoms whose images lie 9.7 Å apart. There, at one mean-value k-point, away from Γ, VASP relaxed 27 defect structures with PBEsol, and then, with r²SCAN+rVV10, the best at each charge that the defect held. A relaxation stops, often at its first step in the second functional, once it is predicted to gain under 4 meV more in the first or 8 meV in the second, and that gain is counted. One that runs out of steps may have up to 50 meV left. The size correction (after Kumagai and Oba) uses a static permittivity of 9.1 to 9.5 by axis.", "Where Cr has a partly filled d or f shell, its levels are less sure, since its structures and spins come from semilocal functionals, and a hybrid too can misplace such a shell.", "Only the nearest neighbours are listed, so longer bonds may be left out.", "The remaining notes are on the crystal's structure and ground state.", "r²SCAN+rVV10 puts Cu's and Ag's filled d levels too high, so such a compound's gap is typically 0.6 to 1.1 eV too narrow, and can close."], "values": {"host_band_gap_eV": 1.58, "stable_charges": [0, -1], "transition_levels": [{"charges": "0/-1", "above_valence_band_eV": 1.12, "below_conduction_band_eV": 0.46}]}, "structure": {"cell": {"a": 6.73, "b": 7.037, "c": 10.608, "beta": 129.5}, "sites": [["Ag", "2a", 0, 0.1566, 0], ["Ag", "2a", 0.2629, 0.3293, 0.7515], ["Cd", "2a", 0.7474, 0.324, 0.2448], ["Sn", "2a", 0.4981, 0.1742, 0.4981], ["S", "2a", 0.1353, 0.3306, 0.2552], ["S", "2a", 0.3736, 0.1474, 0.9961], ["S", "2a", 0.6271, 0.3324, 0.7421], ["S", "2a", 0.8579, 0.1781, 0.5]], "relaxed_in": "r²SCAN+rVV10", "starting_structure": "a calculated one from the Open Quantum Materials Database"}, "ground_state": {"method": "r²SCAN+rVV10", "program": "our DFT code", "energy_above_hull_meV_per_atom": 6, "magnetic_order": "none"}, "notes_on_the_results": {"notes": ["VASP then ran HSE06 on four of the defect's structures and on the perfect cell, with the atoms held. Those are the states that were stable in r²SCAN or might become so, with any other spin that lay lowest in PBEsol but that neither of the two could hold, and the hybrid hasn't tested any other charge. The valence-band top is the perfect cell's highest level, moved by r²SCAN's step from its k-point to the true top, and the gap of 1.6 eV is HSE06's by our DFT code. These values leave out spin–orbit coupling, which narrows the ground state's gap by 0.02 eV.", "As the Fermi level rises through the gap, the defect's charge goes from 0 to −1. (0/−1) lies 1.12 eV above the valence-band top and 0.46 eV below the conduction-band bottom. No positive state was found to be stable in the gap (though the crossing (+1/0) lies only 0.18 eV inside the valence band).", "Counting from the valence-band top, the study from r²SCAN+rVV10's energies, in the same gap, has (+1/0) at 0.30 eV; (0/−1) at 1.48 eV.", "At a charge of 0, with two unpaired electrons and 84% of the atoms' spin on one Cr, it has 4 S at 2.21 Å, where Sn had 4 S at 2.41 Å. At a charge of −1, with three unpaired electrons and 92% of the atoms' spin on one Cr, it has 4 S at 2.28 Å, where Sn had 4 S at 2.41 Å."]}, "run_times": {"this_property": ["Our DFT code, r²SCAN single point (16 atoms, 36 k-points): 19 s on 4 vCPUs (AMD EPYC).", "Our DFT code, r²SCAN single point (16 atoms, 96 k-points): 12 s on 16 vCPUs (AMD EPYC).", "Our DFT code, r²SCAN single point with band energies (16 atoms, 72 k-points, bands at 127 k-points): 30 s on 16 vCPUs (AMD EPYC).", "Our DFT code, r²SCAN single point with band energies, 2 runs (16 atoms): 30 s (54 k-points, bands at 4 k-points) and 36 s (72 k-points, bands at 5 k-points) on 4 vCPUs (AMD EPYC).", "Our DFT code, HSE06 single point (16 atoms, 54 k-points): 2.7 min on 32 vCPUs (AMD EPYC).", "Our DFT code, r²SCAN DFPT Γ-point phonons, permittivity and Born charges with their ground state (16 atoms, 72 k-points, 294-point k-mesh for the density and further k-points of its own for the field's response): 7.8 min on 16 vCPUs (AMD EPYC).", "pydefect, finite-size charge corrections, 27 runs: 2 to 3 s each on 4 vCPUs (AMD EPYC), summing to 56 s.", "Its runs, timed or not, include those on the perfect crystal, and the semilocal search for the defect's structures."]}}